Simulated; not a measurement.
{"material": "amorphous Si₆₄P₂₃Al₁₃ oxide", "family": "silicate glasses and oxynitrides", "design": {"base": "Si", "second": "P", "second_percent": 23, "third": "Al", "third_percent": 13, "fourth": null, "fourth_percent": 0, "nitrogen": 0}, "nominal_atomic_percent": {"Al": 4.26, "O": 67.21, "P": 7.54, "Si": 20.98}, "method": "One cell of this glass, which learned potentials quenched from the melt and DFT then relaxed. One cell's values scatter about the glass's. Springs kept the hot anions from pairing. So fast a quench leaves more disorder than a real glass has, and the composition may really crystallise or unmix. VASP then calculated the cells in r²SCAN+rVV10 at one k-point, without spin. A cell counts as relaxed if no force is over 0.15 eV/Å. A learned potential proposes how the ions follow a strain or a field, and directions in which it slides are pinned. That can leave one cell's modulus a fifth too high. The moduli are Voigt's averages, an upper bound. Neighbours are counted within 1.32 times the cation's usual distance to its three nearest anions, and their means are over the cations. The mean bond length averages each kind of bond's median. The formation energy is from the elements' crystals and molecules, whose runs had their own cutoff and k-meshes, with no correction. The electrons' responses are plain r²SCAN's. The spectrum is of independent electrons on a finer mesh, with the empty bands raised by HSE06's shift. Tauc's line is fitted where α is 30,000 to 200,000 per cm, and no gap is given where it ends well below the cells' lowest transitions. The index is at 633 nm, from ε∞ in a finite field, with that spectrum's dispersion.", "check_against_measurements": {"summary": "Against measurements on dense films and bulk glasses of oxides and oxynitrides, this method's mean error, and its root-mean-square error in a change, were: density 1% low and 5% (45 cases); Young's modulus 18% low and 21% (29 cases); index 1% high and 3% (34 cases); dielectric constant κ 3% low and 37% (76 cases); Tauc gap 13% low and 23% (31 cases, and 1 with no value). Over amorphous materials of all sorts, they were 1% high and 2% for 50 bond lengths, and 1% high and 13% for 53 coordination numbers. No formation energy or thermal conductivity was compared.", "properties": {"density": {"bar": "met", "least_change_taken_as_resolved": "12%"}, "Young's modulus": {"bar": "missed, with an error in a change of 21% (23% among films), against a bar of 11% and 64% for predicting no change", "least_change_taken_as_resolved": "26%"}, "refractive index": {"bar": "missed, with an error in a change of 4.1% among films, against a bar of 3.5% and 19% for predicting no change", "least_change_taken_as_resolved": "7%"}, "dielectric constant κ": {"bar": "missed, with an error in a change of 37% (45% among films), against a bar of 15% and 90% for predicting no change", "least_change_taken_as_resolved": "57%"}, "Tauc gap": {"bar": "missed, with an error in a change of 23%, against a bar of 9% and 39% for predicting no change", "least_change_taken_as_resolved": "26%"}, "mean bond length": {"bar": "missed, with an error in a change of 2.7% among films, against a bar of 2% and 22% for predicting no change", "least_change_taken_as_resolved": "4%"}, "mean coordination number": {"bar": "missed, with an error in a change of 13% (15% among films), against a bar of 10% and 69% for predicting no change", "least_change_taken_as_resolved": "17%"}}}, "atoms_in_the_cell": {"Al": 4, "O": 68, "P": 8, "Si": 21}, "density_g_per_cm3": 2.242, "youngs_modulus_gpa": 54.492, "mean_coordination": 4.0, "mean_bond_length_angstrom": 1.62, "formation_energy_ev_per_atom": -2.762, "static_dielectric_constant": 4.602, "refractive_index": 1.47, "tauc_gap_ev": 7.359, "bulk_modulus_gpa": 33.182, "shear_modulus_gpa": 22.218, "electronic_dielectric_constant": 2.136, "hse06_gap_between_levels_at_gamma_ev": 5.166, "failures": [], "structure_from_the_learned_potential": {"cubic_cell_side_angstrom": 11.461, "positions_angstrom": {"Al": [[3.834, 11.013, 8.576], [0.454, 0.149, 3.073], [10.821, 9.013, 3.229], [1.386, 5.062, 4.084]], "O": [[3.58, 7.744, 6.833], [1.005, 10.233, 6.73], [0.1, 1.849, 2.843], [2.752, 4.093, 3.6], [6.725, 7.546, 3.441], [4.571, 0.394, 9.841], [0.41, 9.181, 10.881], [1.987, 6.105, 5.283], [8.294, 0.507, 1.557], [4.62, 11.399, 3.179], [2.265, 3.94, 0.746], [7.065, 10.565, 11.201], [6.709, 3.011, 6.832], [3.004, 0.36, 7.293], [0.086, 3.834, 4.406], [0.102, 10.26, 2.038], [6.252, 1.325, 0.249], [3.335, 9.374, 8.948], [8.905, 3.464, 11.433], [0.867, 6.002, 0.326], [6.804, 0.681, 7.812], [9.679, 3.455, 2.653], [0.558, 1.242, 6.236], [7.396, 8.353, 1.138], [9.644, 0.188, 6.73], [2.931, 3.569, 6.194], [7.843, 9.881, 7.267], [3.668, 1.805, 4.384], [7.7, 7.059, 7.84], [5.2, 3.799, 4.877], [9.38, 9.393, 11.307], [0.47, 5.869, 2.917], [2.145, 0.03, 3.532], [4.671, 6.474, 4.454], [3.168, 1.612, 1.914], [6.19, 11.107, 5.419], [11.37, 3.722, 0.677], [6.864, 10.102, 3.065], [4.794, 4.799, 7.293], [6.027, 2.58, 9.403], [7.388, 8.319, 9.914], [6.83, 5.814, 9.881], [2.496, 5.521, 7.756], [8.428, 1.027, 10.541], [10.736, 2.305, 9.881], [3.287, 3.239, 8.664], [10.85, 11.15, 4.377], [5.208, 10.005, 7.568], [9.918, 2.051, 4.766], [9.133, 8.777, 3.153], [6.388, 7.776, 5.88], [0.94, 0.552, 8.788], [11.322, 8.0, 1.688], [9.861, 5.713, 1.255], [4.158, 2.601, 11.242], [10.199, 9.033, 6.633], [0.965, 7.671, 7.058], [8.856, 7.018, 5.566], [2.454, 9.11, 1.273], [4.902, 9.031, 4.387], [0.33, 8.627, 4.603], [5.389, 7.555, 8.692], [7.035, 5.395, 6.047], [11.006, 0.065, 10.96], [9.999, 10.156, 8.942], [1.638, 1.575, 11.171], [1.091, 4.307, 9.929], [8.481, 2.76, 8.724]], "P": [[5.569, 7.608, 4.481], [6.791, 7.074, 9.168], [1.057, 4.512, 11.361], [3.37, 0.848, 3.233], [3.334, 4.214, 7.589], [10.71, 2.835, 3.666], [7.567, 0.501, 0.293], [7.618, 6.811, 6.278]], "Si": [[0.288, 8.864, 6.19], [5.656, 10.453, 4.038], [5.211, 1.699, 10.466], [11.337, 6.384, 1.582], [5.909, 4.258, 6.243], [9.166, 2.449, 10.159], [0.962, 9.175, 0.974], [7.633, 8.714, 2.702], [2.77, 2.411, 0.498], [0.409, 1.183, 10.17], [7.027, 2.25, 8.197], [3.632, 3.431, 4.717], [2.246, 6.766, 6.681], [9.856, 4.093, 1.12], [1.409, 0.253, 7.246], [10.58, 10.053, 10.452], [10.612, 0.752, 5.568], [7.813, 9.117, 11.264], [9.439, 10.174, 7.425], [6.548, 10.795, 6.977], [4.316, 8.568, 7.996]]}}, "structure_relaxed_by_dft": {"cubic_cell_side_angstrom": 11.462, "positions_angstrom": {"Al": [[3.837, 11.016, 8.575], [0.456, 0.142, 3.073], [10.82, 9.023, 3.227], [1.388, 5.058, 4.086]], "O": [[3.578, 7.739, 6.849], [1.004, 10.231, 6.726], [0.11, 1.842, 2.842], [2.754, 4.094, 3.592], [6.715, 7.554, 3.45], [4.565, 0.405, 9.839], [0.405, 9.164, 10.884], [1.992, 6.1, 5.284], [8.287, 0.48, 1.548], [4.612, 11.402, 3.185], [2.257, 3.938, 0.753], [7.066, 10.565, 11.179], [6.717, 3.014, 6.828], [3.012, 0.353, 7.28], [0.103, 3.821, 4.4], [0.095, 10.264, 2.034], [6.263, 1.325, 0.24], [3.326, 9.385, 8.955], [8.907, 3.46, 11.432], [0.878, 6.002, 0.333], [6.795, 0.682, 7.813], [9.701, 3.45, 2.646], [0.56, 1.238, 6.23], [7.394, 8.352, 1.142], [9.639, 0.188, 6.725], [2.931, 3.57, 6.19], [7.841, 9.881, 7.27], [3.67, 1.81, 4.377], [7.691, 7.099, 7.838], [5.201, 3.81, 4.881], [9.375, 9.391, 11.302], [0.469, 5.855, 2.917], [2.142, 0.04, 3.54], [4.67, 6.479, 4.484], [3.17, 1.596, 1.911], [6.179, 11.105, 5.423], [11.371, 3.733, 0.67], [6.863, 10.104, 3.068], [4.783, 4.775, 7.312], [6.025, 2.587, 9.399], [7.379, 8.297, 9.928], [6.822, 5.792, 9.837], [2.494, 5.509, 7.754], [8.435, 1.021, 10.541], [10.745, 2.298, 9.887], [3.258, 3.218, 8.655], [10.849, 11.148, 4.374], [5.206, 10.003, 7.575], [9.922, 2.054, 4.753], [9.134, 8.77, 3.154], [6.39, 7.798, 5.878], [0.946, 0.543, 8.784], [11.348, 8.003, 1.7], [9.865, 5.724, 1.249], [4.164, 2.612, 11.25], [10.201, 9.031, 6.631], [0.966, 7.666, 7.058], [8.849, 7.013, 5.572], [2.466, 9.171, 1.267], [4.894, 9.034, 4.387], [0.331, 8.629, 4.597], [5.388, 7.563, 8.701], [7.007, 5.425, 6.09], [11.018, 0.054, 10.961], [10.005, 10.161, 8.939], [1.642, 1.575, 11.172], [1.1, 4.318, 9.932], [8.488, 2.748, 8.719]], "P": [[5.56, 7.615, 4.487], [6.787, 7.071, 9.165], [1.061, 4.514, 11.362], [3.366, 0.849, 3.236], [3.323, 4.2, 7.592], [10.725, 2.83, 3.66], [7.568, 0.492, 0.282], [7.612, 6.831, 6.287]], "Si": [[0.289, 8.861, 6.186], [5.653, 10.456, 4.036], [5.213, 1.707, 10.467], [11.345, 6.388, 1.586], [5.907, 4.262, 6.253], [9.172, 2.444, 10.157], [0.969, 9.186, 0.976], [7.631, 8.713, 2.704], [2.774, 2.41, 0.502], [0.416, 1.175, 10.167], [7.029, 2.25, 8.196], [3.636, 3.435, 4.712], [2.249, 6.76, 6.684], [9.854, 4.101, 1.116], [1.415, 0.25, 7.239], [10.58, 10.045, 10.452], [10.608, 0.754, 5.564], [7.806, 9.113, 11.264], [9.438, 10.173, 7.424], [6.546, 10.794, 6.982], [4.311, 8.57, 8.011]]}}, "run_times": ["melt and quench on the learned potential PET-MAD-S 1.6 (with VASP's single points, to correct its pressure), 6 runs (100 to 101 atoms): 6,013 to 10,061 s each on 4 vCPUs (AMD EPYC, Intel Xeon).", "r²SCAN+rVV10 relaxation in VASP, 6 runs (100 to 101 atoms): 260 to 424 s each on 16 vCPUs (AMD EPYC, Intel Xeon).", "r²SCAN response to a field in VASP, 4 runs (100 to 101 atoms): 620 to 3,693 s each on 16 vCPUs (AMD EPYC, Intel Xeon).", "r²SCAN+rVV10 force constants in VASP, 4 runs (100 to 101 atoms): 391 to 942 s each on 16 vCPUs (AMD EPYC).", "r²SCAN+rVV10 elastic constants in VASP, 6 runs (100 to 101 atoms): 615 to 5,719 s each on 16 vCPUs (AMD EPYC, Intel Xeon).", "HSE06 levels in VASP, 4 runs (100 to 101 atoms): 122 to 150 s each on 16 vCPUs (AMD EPYC, Intel Xeon).", "r²SCAN optical spectrum in VASP, 4 runs (100 to 101 atoms): 339 to 977 s each on 16 vCPUs (AMD EPYC, Intel Xeon).", "r²SCAN response to a field in VASP (again, by damped steps, as the Born charges had missed their sum rule), 2 runs (100 to 101 atoms): 1,234 to 1,350 s each on 16 vCPUs (AMD EPYC)."]}